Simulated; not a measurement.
{"formula": "TlCeP2S7", "space_group": "P2_1/c", "property": "electric field gradients and quadrupole couplings", "method": {"name": "r²SCAN+rVV10", "program": "dft", "known_error": "In our tests on 74 crystals, none a known magnet or with a U, 83 quadrupole couplings lay typically 10% from the measured ones, but small ones can be far off, and in four salts with nearly degenerate d orbitals Fe's Mössbauer splittings were mostly 1.6 to 3 times too large."}, "notes": ["The gradients are for atoms at rest. Vzz is the tensor's principal value of largest size. A coupling is the size of eQVzz/h, for the isotope's tabulated quadrupole moment Q (Stone, IAEA, INDC(NDS)-0833, 2021). A site's number counts its element's sites in the structure's order.", "Spin–orbit coupling is left out, which can move the gradients at and beside Tl and Ce. In our tests it moved some heavy elements' by next to nothing, and Bi's in Bi₂Se₃ by over half.", "We haven't compared a gradient at Tl with measurement, so the known error doesn't cover it.", "The gradients are those of the magnetic state, whose order, uneven filling of the orbitals or slight distortion can give a site a gradient or an asymmetry that the structure's symmetry forbids. Where it makes a site's atoms differ, the largest is given. An NQR line leaves out the hyperfine field of that order, which would split it.", "The remaining notes are on the crystal's structure and ground state.", "r²SCAN leaves the 4f electron of trivalent Ce at the Fermi level, which can make an insulator a metal. A partly filled 4f shell has several states in r²SCAN, and a calculation can end in one that is up to 0.1 eV per atom above the lowest.", "r²SCAN+rVV10 can choose the wrong magnetic order, or give one to a crystal that really has none."], "caution": "The crystal's structure or ground state is in some doubt; see the notes after the results.", "structure": {"cell": {"a": 9.665, "b": 12.256, "c": 9.06, "beta": 90.39}, "sites": [["Tl", "4e", 0.104, 0.19, 0.1265], ["Ce", "4e", 0.3552, 0.6433, 0.6097], ["P", "4e", 0.2212, 0.5983, 0.9777], ["P", "4e", 0.3106, 0.0384, 0.8008], ["S", "4e", 0.1213, 0.7041, 0.1104], ["S", "4e", 0.1255, 0.5541, 0.79], ["S", "4e", 0.1585, 0.5223, 0.4284], ["S", "4e", 0.2457, 0.0577, 0.5778], ["S", "4e", 0.3491, 0.1961, 0.8543], ["S", "4e", 0.4101, 0.6626, 0.932], ["S", "4e", 0.4787, 0.5603, 0.3178]], "relaxed_in": "r²SCAN+rVV10", "starting_structure": "a calculated one from the Materials Project"}, "values": {"sites": {"Tl": {"Vzz_1e21_V_per_m2": -2.91, "asymmetry": 0.78}, "Ce": {"Vzz_1e21_V_per_m2": null}, "P1": {"Vzz_1e21_V_per_m2": 3.16, "asymmetry": 0.52}, "P2": {"Vzz_1e21_V_per_m2": 2.59, "asymmetry": 0.22}, "S1": {"Vzz_1e21_V_per_m2": 17.5, "asymmetry": 0.06, "Vzz_axis": "towards a neighbouring P", "isotope": "33S", "quadrupole_coupling_size_MHz": 29.3, "highest_NQR_line_MHz": 14.7}, "S2": {"Vzz_1e21_V_per_m2": 17.4, "asymmetry": 0.08, "Vzz_axis": "towards a neighbouring P", "isotope": "33S", "quadrupole_coupling_size_MHz": 29.3, "highest_NQR_line_MHz": 14.6}, "S3": {"Vzz_1e21_V_per_m2": 17.3, "asymmetry": 0.13, "Vzz_axis": "towards a neighbouring P", "isotope": "33S", "quadrupole_coupling_size_MHz": 29.1, "highest_NQR_line_MHz": 14.6}, "S4": {"Vzz_1e21_V_per_m2": -20.6, "asymmetry": 0.6, "Vzz_axis": "at 89° to its shortest bond (to P)", "isotope": "33S", "quadrupole_coupling_size_MHz": 34.6, "highest_NQR_line_MHz": 18.3}, "S5": {"Vzz_1e21_V_per_m2": 17.6, "asymmetry": 0.19, "Vzz_axis": "towards a neighbouring P", "isotope": "33S", "quadrupole_coupling_size_MHz": 29.6, "highest_NQR_line_MHz": 14.9}, "S6": {"Vzz_1e21_V_per_m2": 16.8, "asymmetry": 0.13, "Vzz_axis": "towards a neighbouring P", "isotope": "33S", "quadrupole_coupling_size_MHz": 28.1, "highest_NQR_line_MHz": 14.1}, "S7": {"Vzz_1e21_V_per_m2": 17.6, "asymmetry": 0.05, "Vzz_axis": "towards a neighbouring P", "isotope": "33S", "quadrupole_coupling_size_MHz": 29.5, "highest_NQR_line_MHz": 14.8}}}, "ground_state": {"method": "r²SCAN+rVV10", "program": "dft", "energy_above_hull_meV_per_atom": 0, "magnetic_order": "ferromagnetic", "kind_of_order_is_decided_in_this_method": false}, "notes_on_the_results": {"notes": ["In 10²¹ V/m², Vzz comes out as −7.03 (asymmetry 0.71) at Ce. That isn't given as a value, since the f shell may be partly filled, and this calculation can't be relied on for which of its orbitals are filled.", "By Löwdin's projections, S4's p orbital along the axis of Vzz holds 1.82 electrons, and the two across it 1.27 each on average; S5's p orbital along the axis of Vzz holds 1.18 electrons, and the two across it 1.68 each on average; S7's p orbital along the axis of Vzz holds 1.19 electrons, and the two across it 1.69 each on average. These counts move charge from anions to cations, so they compare only between sites with like neighbours, and to about 0.03 electron. In our tests such counts followed large changes of a gradient, but not always those of about 10%.", "The remaining notes are on the crystal's structure and ground state.", "The magnetic order is undecided, since the lowest states are too close to rank with confidence.", "Beside the open 4f shell of trivalent Ce, the gap in r²SCAN+rVV10 usually opens at the 4f levels, and one of this size was typically a third of HSE06's in our tests."]}, "run_times": {"this_property": ["r²SCAN+rVV10 single point with electric field gradients (44 atoms, 32 k-points, spin-polarised): 24 min on 16 vCPUs (AMD EPYC).", "r²SCAN+rVV10 single point (44 atoms, 32 k-points, spin-polarised): 22 min on 16 vCPUs (AMD EPYC).", "Together these used 12 vCPU-hours."]}}